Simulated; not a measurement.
{"material": "amorphous Mg₀.₆Zr₀.₄O₁.₄ on monolayer MoS₂", "family": "amorphous insulators on monolayer channels", "design": {"channel": "MoS2", "host": "Mg", "guest": "Zr", "share": 0.4, "nitrogen": 0}, "what": "one cell of amorphous Mg₀.₆Zr₀.₄O₁.₄", "formula": "Mg28Zr19O66", "method": "Quenched from the melt with the learned potential PET-MAD, which also gave the vibrations, and relaxed with its cell in r²SCAN (our DFT code). The gap with vibrations is from one snapshot, so its difference from the gap at rest is noisy. A gap is at Γ. It passes over one filled level for every 20 anions, and up to as many empty ones that are spread over fewer than ten atoms. The optical permittivity is from r²SCAN in VASP.", "check_against_measurements": {"summary": "This method failed its check, against 20 barriers for holes by photoemission on MoS₂ and WS₂ of one or more layers. A change of insulator was 1.31 eV off (root mean square), where 0.5 was allowed and predicting no change gives 1.28. The values were 1.0 eV off, and the worst, one each of TiO₂ and ZnO, 2.5 eV. Three changes of channel on silica were 0.95 eV off, against 0.57. Six conduction edges by internal photoemission were from 0.4 eV too low to 1.4 eV too high. These figures are from before hydrogen was tethered to the anions in the melt. The channel's gap, which the barrier for electrons subtracts, is unchecked, as are the density, the permittivity and the bonds.", "properties": {}}, "caveats": ["By our own rule, a cell is partly crystallised if its cations' strongest Bragg peak is over half a perfect crystal's. Glassy ones have 0.15 to 0.4 of it, and some lie between.", "The hybrid's gaps of these glasses can miss those of real films by about 2 eV either way. Silica's is 9.9 eV against a measured 8.9 (Afanas'ev and Stesmans, 2000)."], "quench_ps": 13.8, "partly_crystallised": false, "density_g_cm3": 4.091, "optical_permittivity_zz": 3.542, "gap_ev": {"r2scan": 4.231, "hse06": 5.271, "dielectric_dependent_pbe0": 6.322, "dielectric_dependent_pbe0_with_vibrations": 6.078}, "cations": {"Mg": {"anions_around": 5.0, "median_bond_angstrom": 2.045}, "Zr": {"anions_around": 6.105, "median_bond_angstrom": 2.119}}, "largest_force_left_ev_angstrom": 0.038, "structure_from_learned_potential": {"lattice_angstrom": [[11.213, 0.0, 0.0], [0.0, 11.213, 0.0], [0.0, 0.0, 11.213]], "sites_fractional": [["O", 0.4115, 0.8541, 0.4274], ["O", 0.9096, 0.2391, 0.702], ["O", 0.006, 0.0156, 0.5297], ["O", 0.5504, 0.3347, 0.3506], ["Mg", 0.6817, 0.5302, 0.6767], ["Mg", 0.8366, 0.6059, 0.8946], ["Mg", 0.2218, 0.9361, 0.0903], ["Mg", 0.3914, 0.4562, 0.5322], ["O", 0.9065, 0.0515, 0.3135], ["Zr", 0.6948, 0.7433, 0.155], ["O", 0.1824, 0.8654, 0.649], ["Mg", 0.7869, 0.0085, 0.8213], ["Zr", 0.2964, 0.0193, 0.8375], ["O", 0.5594, 0.3384, 0.8738], ["O", 0.9979, 0.4995, 0.2515], ["Zr", 0.0832, 0.0693, 0.368], ["Mg", 0.3433, 0.8496, 0.5949], ["O", 0.2034, 0.3392, 0.2062], ["O", 0.7646, 0.1646, 0.8864], ["Mg", 0.2088, 0.2744, 0.8276], ["O", 0.5042, 0.5296, 0.1727], ["Mg", 0.8916, 0.3258, 0.5538], ["O", 0.0504, 0.6898, 0.4149], ["Mg", 0.1305, 0.7545, 0.2708], ["O", 0.4271, 0.3243, 0.0894], ["O", 0.5922, 0.8179, 0.5752], ["Mg", 0.7687, 0.1988, 0.0498], ["Zr", 0.5838, 0.473, 0.986], ["O", 0.6085, 0.1894, 0.6853], ["O", 0.1414, 0.0743, 0.1807], ["O", 0.1612, 0.9009, 0.364], ["O", 0.957, 0.7696, 0.6389], ["O", 0.718, 0.1574, 0.2166], ["Mg", 0.4903, 0.6649, 0.5743], ["O", 0.7704, 0.9755, 0.6446], ["O", 0.6248, 0.9371, 0.8175], ["O", 0.9649, 0.5157, 0.0076], ["O", 0.7704, 0.6192, 0.5253], ["O", 0.5877, 0.0503, 0.4721], ["Mg", 0.8343, 0.0284, 0.4853], ["Zr", 0.0724, 0.8081, 0.773], ["Zr", 0.5498, 0.7721, 0.8454], ["O", 0.1729, 0.1264, 0.731], ["Zr", 0.4893, 0.9546, 0.0683], ["O", 0.9518, 0.9546, 0.8233], ["O", 0.1527, 0.9286, 0.9198], ["O", 0.5815, 0.7968, 0.0258], ["O", 0.6858, 0.3673, 0.1046], ["Zr", 0.5821, 0.0176, 0.655], ["O", 0.6287, 0.9259, 0.2131], ["Zr", 0.8505, 0.2374, 0.3119], ["Mg", 0.0068, 0.0899, 0.6954], ["Zr", 0.7469, 0.293, 0.7697], ["O", 0.0188, 0.2424, 0.383], ["O", 0.0013, 0.4553, 0.4944], ["O", 0.2492, 0.1203, 0.441], ["O", 0.7889, 0.4113, 0.3363], ["Mg", 0.1995, 0.5894, 0.4501], ["Mg", 0.6192, 0.2565, 0.5132], ["O", 0.5012, 0.5104, 0.6716], ["Zr", 0.5484, 0.2324, 0.1994], ["Mg", 0.4576, 0.3274, 0.7276], ["O", 0.571, 0.1162, 0.0491], ["Mg", 0.3035, 0.1456, 0.6082], ["O", 0.7789, 0.6095, 0.2571], ["O", 0.4249, 0.7478, 0.719], ["O", 0.1426, 0.255, 0.9853], ["Zr", 0.3177, 0.4824, 0.1946], ["O", 0.4123, 0.8905, 0.9101], ["O", 0.3033, 0.6134, 0.5842], ["O", 0.9173, 0.2939, 0.1296], ["Mg", 0.0267, 0.1618, 0.0744], ["Mg", 0.0939, 0.4009, 0.071], ["O", 0.3659, 0.8879, 0.1855], ["O", 0.7868, 0.1987, 0.4713], ["Mg", 0.1038, 0.3844, 0.3492], ["O", 0.3699, 0.1877, 0.8131], ["O", 0.5824, 0.7192, 0.2984], ["O", 0.3375, 0.0708, 0.0157], ["O", 0.4064, 0.1416, 0.2593], ["Mg", 0.0998, 0.6442, 0.9955], ["Mg", 0.7945, 0.9934, 0.1965], ["Zr", 0.5995, 0.8867, 0.3981], ["Mg", 0.4646, 0.2132, 0.9512], ["Mg", 0.0665, 0.8455, 0.5116], ["Mg", 0.3273, 0.988, 0.3385], ["O", 0.7256, 0.3795, 0.6043], ["O", 0.7766, 0.8625, 0.433], ["O", 0.8943, 0.05, 0.055], ["Zr", 0.9716, 0.8915, 0.0093], ["Mg", 0.2675, 0.1983, 0.1219], ["O", 0.7455, 0.4647, 0.8399], ["O", 0.1014, 0.7989, 0.1067], ["Mg", 0.3503, 0.2584, 0.3922], ["O", 0.2713, 0.4283, 0.4003], ["O", 0.9572, 0.7364, 0.9126], ["O", 0.5009, 0.5589, 0.4386], ["O", 0.1795, 0.6687, 0.8332], ["Mg", 0.4064, 0.7421, 0.2882], ["Zr", 0.6151, 0.5141, 0.321], ["O", 0.4764, 0.5995, 0.9029], ["O", 0.2938, 0.4138, 0.7661], ["O", 0.2187, 0.5308, 0.062], ["Zr", 0.8503, 0.4739, 0.1398], ["O", 0.4157, 0.2804, 0.5577], ["O", 0.3961, 0.001, 0.6691], ["Zr", 0.3317, 0.5849, 0.7702], ["Zr", 0.9089, 0.573, 0.4062], ["Zr", 0.7776, 0.7852, 0.6071], ["O", 0.2683, 0.6405, 0.2859], ["O", 0.8435, 0.8345, 0.1297], ["O", 0.7253, 0.5968, 0.0355], ["O", 0.7097, 0.6967, 0.7636]]}, "structure_after_r2scan": {"lattice_angstrom": [[10.954, 0.183, 0.314], [0.183, 11.222, -0.125], [0.314, -0.125, 11.47]], "sites_fractional": [["O", 0.4061, 0.876, 0.4219], ["O", 0.9173, 0.237, 0.6895], ["O", 0.0017, 0.0136, 0.5297], ["O", 0.5381, 0.3511, 0.3515], ["Mg", 0.6583, 0.5153, 0.7171], ["Mg", 0.8576, 0.5819, 0.9097], ["Mg", 0.2312, 0.9323, 0.0929], ["Mg", 0.3876, 0.46, 0.528], ["O", 0.9108, 0.0528, 0.3145], ["Zr", 0.698, 0.7428, 0.1486], ["O", 0.1705, 0.8472, 0.6341], ["Mg", 0.7825, 0.9932, 0.8144], ["Zr", 0.2941, 0.0325, 0.854], ["O", 0.5636, 0.3452, 0.8687], ["O", 0.0017, 0.4886, 0.2467], ["Zr", 0.0842, 0.0714, 0.372], ["Mg", 0.3467, 0.8523, 0.5931], ["O", 0.215, 0.3406, 0.2112], ["O", 0.7794, 0.1535, 0.8781], ["Mg", 0.2043, 0.2771, 0.8376], ["O", 0.5135, 0.5377, 0.1816], ["Mg", 0.8953, 0.3274, 0.5483], ["O", 0.0386, 0.6946, 0.401], ["Mg", 0.1291, 0.7546, 0.2615], ["O", 0.4452, 0.339, 0.0867], ["O", 0.5773, 0.8351, 0.5641], ["Mg", 0.7747, 0.1826, 0.0444], ["Zr", 0.5823, 0.4715, 0.9955], ["O", 0.6118, 0.1869, 0.6909], ["O", 0.1595, 0.0774, 0.1949], ["O", 0.1593, 0.9001, 0.3551], ["O", 0.9404, 0.745, 0.6226], ["O", 0.7205, 0.158, 0.2223], ["Mg", 0.5303, 0.6621, 0.5901], ["O", 0.7666, 0.9644, 0.6425], ["O", 0.6095, 0.9385, 0.8172], ["O", 0.977, 0.5059, 0.0121], ["O", 0.7374, 0.6247, 0.482], ["O", 0.5885, 0.0615, 0.4799], ["Mg", 0.8274, 0.0341, 0.4871], ["Zr", 0.0508, 0.7825, 0.7488], ["Zr", 0.528, 0.7718, 0.8477], ["O", 0.1732, 0.1289, 0.7407], ["Zr", 0.5032, 0.9613, 0.0696], ["O", 0.9598, 0.9386, 0.811], ["O", 0.1386, 0.9844, 0.9577], ["O", 0.5985, 0.8053, 0.0144], ["O", 0.6973, 0.3557, 0.0913], ["Zr", 0.5752, 0.018, 0.658], ["O", 0.6297, 0.9311, 0.2101], ["Zr", 0.8528, 0.2375, 0.3102], ["Mg", 0.0126, 0.084, 0.6929], ["Zr", 0.7532, 0.2862, 0.7703], ["O", 0.0152, 0.2457, 0.3925], ["O", 0.9969, 0.4651, 0.4864], ["O", 0.2499, 0.1236, 0.444], ["O", 0.7808, 0.4122, 0.3258], ["Mg", 0.1832, 0.5856, 0.4519], ["Mg", 0.6151, 0.2578, 0.5241], ["O", 0.4883, 0.503, 0.668], ["Zr", 0.5587, 0.2472, 0.2007], ["Mg", 0.4513, 0.3279, 0.7332], ["O", 0.5897, 0.121, 0.0495], ["Mg", 0.3002, 0.1431, 0.608], ["O", 0.7845, 0.61, 0.246], ["O", 0.4145, 0.7412, 0.7126], ["O", 0.1583, 0.2511, 0.9971], ["Zr", 0.3241, 0.4854, 0.2025], ["O", 0.389, 0.8817, 0.9233], ["O", 0.2594, 0.5859, 0.5984], ["O", 0.9289, 0.2837, 0.1357], ["Mg", 0.046, 0.1413, 0.0687], ["Mg", 0.1038, 0.3966, 0.0875], ["O", 0.3756, 0.8905, 0.1837], ["O", 0.7838, 0.2064, 0.47], ["Mg", 0.1066, 0.38, 0.3507], ["O", 0.3754, 0.1891, 0.8233], ["O", 0.5848, 0.7289, 0.2974], ["O", 0.3597, 0.0791, 0.02], ["O", 0.4157, 0.1501, 0.2561], ["Mg", 0.1087, 0.6372, 0.9978], ["Mg", 0.8025, 0.99, 0.2021], ["Zr", 0.5924, 0.9034, 0.3923], ["Mg", 0.4797, 0.2149, 0.9516], ["Mg", 0.0626, 0.8448, 0.4988], ["Mg", 0.3259, 0.9984, 0.3251], ["O", 0.7228, 0.3823, 0.6173], ["O", 0.7737, 0.8705, 0.4243], ["O", 0.8983, 0.0433, 0.0574], ["Zr", 0.9794, 0.8858, 0.0017], ["Mg", 0.2783, 0.1986, 0.1298], ["O", 0.7597, 0.4595, 0.8443], ["O", 0.1101, 0.7947, 0.0966], ["Mg", 0.3572, 0.2601, 0.397], ["O", 0.2722, 0.4294, 0.3996], ["O", 0.947, 0.7306, 0.9087], ["O", 0.4813, 0.5863, 0.4464], ["O", 0.1712, 0.675, 0.8365], ["Mg", 0.4037, 0.7485, 0.298], ["Zr", 0.6148, 0.536, 0.3366], ["O", 0.4933, 0.5998, 0.9012], ["O", 0.2868, 0.4131, 0.7854], ["O", 0.2272, 0.5318, 0.0733], ["Zr", 0.8483, 0.4621, 0.1387], ["O", 0.4137, 0.2799, 0.5629], ["O", 0.3872, 0.9996, 0.6777], ["Zr", 0.3181, 0.5808, 0.757], ["Zr", 0.9053, 0.5742, 0.3896], ["Zr", 0.7633, 0.7822, 0.5838], ["O", 0.2681, 0.6438, 0.2929], ["O", 0.8509, 0.8295, 0.1303], ["O", 0.7282, 0.5878, 0.0377], ["O", 0.6686, 0.6919, 0.7199]]}, "run_times": ["r²SCAN and HSE06 on the channel in our DFT code, 2 runs (3 to 12 atoms): 8 to 30 s each on 16 vCPUs (AMD EPYC, Intel Xeon).", "melt, quench and vibrations of the glass with PET-MAD, 6 runs (113 atoms): 1,947 to 2,046 s each on 4 vCPUs (AMD EPYC).", "r²SCAN relaxation of the glass in our DFT code, 6 runs (113 atoms): 136 to 338 s each on 16 vCPUs (AMD EPYC, Intel Xeon).", "levels of the glass in our DFT code, once with HSE06 and twice with dielectric-dependent PBE0, 6 runs (113 atoms): 216 to 600 s each on 16 vCPUs (AMD EPYC, Intel Xeon).", "melt and quench of the film with PET-MAD, 16 runs (137 atoms): 1,889 to 3,010 s each on 4 vCPUs (AMD EPYC).", "relaxation of the sheet on the film with PET-MAD and D3, 16 runs (173 atoms): 485 to 681 s each on 4 vCPUs (AMD EPYC).", "r²SCAN+rVV10 relaxation of the stack in our DFT code, 16 runs (173 atoms): 61 to 144 s each on 16 vCPUs (AMD EPYC, Intel Xeon)."]}